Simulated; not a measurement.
{"formula": "In7GaO12", "space_group": "C2/c", "property": "surface energy and band edges", "of": {"face": "(1 1 0)", "terminations": ["InO2, with In2O2 at 0.27 Å beneath it as cut", "In, with 3 O at 0.11 Å beneath it as cut"]}, "method": {"name": "r²SCAN on a slab, with HSE06 for the band edges that are marked so", "program": "dft", "known_error": "In our tests on ten faces, ionisation energies were on average 0.4 eV off in HSE06 and 0.8 in r²SCAN, and up to 1.1 and 1.7 too low (MgO), and seven faces' affinities 0.3 and 0.4 eV off on average, and up to 0.9 and 1.2; the surface energy is untested."}, "notes": ["The band edges are the crystal's own, and leave out the face's states in the gap, which either side may hold.", "The cut breaks 16.8 In–O (2.14 to 2.24 Å) bonds per nm², for the two new faces together.", "The slab's two sides differ, so its energy and stress are their means, and any pair of numbers is in the order of the terminations.", "The slab is bare and stoichiometric. A learned potential (PET-OMat) chose its cut and starting positions, from which r²SCAN relaxed it, with its middle held. A reconstruction may have been missed.", "The remaining notes are on the crystal's structure and ground state.", "The gap of an oxide of Zn, Cd, In or tetravalent Sn in r²SCAN is often half the real one."], "caution": "Some of these results are doubtful; see the notes after them.", "values": {"mean_surface_energy_J_per_m2": 1.31, "ionisation_energy_eV": [6.29, 6.74], "electron_affinity_eV": [4.58, 5.03], "ionisation_energy_hse06_eV": [6.91, 7.41], "electron_affinity_hse06_eV": [4.25, 4.75], "filled_surface_states_above_valence_top_eV": 0.35, "mean_tensile_surface_stress_averaged_over_directions_N_per_m": 1.9, "outer_atoms_move_out_from_slab_middle_A": [{"O": -0.02, "In": -0.26}, {"In": -0.09}]}, "structure": {"cell": {"a": 14.171, "b": 10.045, "c": 10.043, "beta": 134.84}, "sites": [["In", "4a", 0, 0, 0], ["In", "4e", 0, 0.2204, 0.25], ["In", "4e", 0, 0.7093, 0.25], ["In", "8f", 0.2148, 0.2512, 0.7178], ["In", "8f", 0.2446, 0.4973, 0.5299], ["Ga", "4b", 0, 0.5, 0], ["O", "8f", 0.0841, 0.3729, 0.4545], ["O", "8f", 0.098, 0.1341, 0.7419], ["O", "8f", 0.1269, 0.3665, 0.0392], ["O", "8f", 0.1336, 0.4155, 0.7617], ["O", "8f", 0.1346, 0.1396, 0.2293], ["O", "8f", 0.1398, 0.0983, 0.5065]], "relaxed_in": "r²SCAN", "starting_structure": "an ordered model of a disordered alloy, made by putting other elements into a structure from the Materials Project or the Crystallography Open Database and relaxing it with the learned potential PET-OMat", "slab": {"atoms": 120, "thickness_A": 21.3, "surface_cell": {"a": 8.68, "b": 8.71, "gamma": 70.5}}}, "ground_state": {"method": "r²SCAN", "program": "dft", "energy_above_hull_meV_per_atom": 19, "magnetic_order": "none"}, "notes_on_the_results": {"notes": ["Relaxing moves O atoms by up to 1.2 Å, so the values are of a face that has rearranged, and may no longer end as it was cut.", "Another cut of this face gives 1.31 J/m², as the mean of its two sides."]}, "run_times": {"this_property": ["The learned potential PET-OMat, first guess at the structure, which DFT may not use (40 atoms): 8 s on 4 vCPUs (AMD EPYC).", "The learned potential PET-OMat, screening and relaxations of candidate slabs, 4 runs: from 1.7 min (at most 128 atoms, 1 face) to 7.0 min (at most 128 atoms, 12 faces) on 16 vCPUs, summing to 15 min.", "r²SCAN relaxation in a fixed cell, 8 runs (4 k-points, cell with vacuum): from 35 s (80 atoms, 5 steps) to 3.1 min (240 atoms, 4 steps) on 16 vCPUs (AMD EPYC), summing to 9.8 min.", "r²SCAN single point, 18 runs: from 11 s (40 atoms, 36 k-points) to 2.8 min (240 atoms, 4 k-points, cell with vacuum) on 16 vCPUs (AMD EPYC), summing to 17 min.", "r²SCAN single point with band energies, 5 runs: from 8 s (40 atoms, 3×3×3 k-mesh, bands at 1 k-point) to 6.3 min (240 atoms, 4 k-points, bands at 14 k-points, cell with vacuum) on 16 vCPUs (AMD EPYC), summing to 16 min.", "r²SCAN single point with band energies (40 atoms, 16 k-points, bands at 1 k-point): 16 s on 4 vCPUs (AMD EPYC).", "HSE06 single point with band energies (40 atoms, 3×3×3 k-mesh, bands at 3 k-points): 51 s on 32 vCPUs (AMD EPYC).", "HSE06 single point (160 atoms, 1 k-point, cell with vacuum): 15 min on 32 vCPUs (AMD EPYC).", "HSE06 single point, 3 runs (80 atoms, 4 k-points, cell with vacuum): 44 to 56 min each on 16 vCPUs (AMD EPYC), summing to 2.6 h.", "Together these used 65 vCPU-hours.", "These runs were for 4 cuts of its faces together."]}}